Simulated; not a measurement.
{"formula": "BaSr2Hf2O7", "space_group": "I4/mmm", "property": "spin–orbit splittings at the band edges", "method": {"name": "r²SCAN with spin–orbit coupling", "program": "dft", "known_error": "In our tests on 11 semiconductors with no atom heavier than tellurium, r²SCAN's split-off energies were typically 5% under the measured ones (in Carrier and Wei, arXiv:cond-mat/0403409), while its gaps are usually too narrow, and its spin splittings have had only one test against measurement (Sakano et al., arXiv:1205.3005)."}, "notes": ["The bands, and so the gap, were made self-consistent with spin–orbit coupling, with no atom moved.", "The crystal has an inversion, which with time reversal keeps every level twofold, so no band's spins are split.", "Coordinates of k are in the reciprocal axes of the conventional cell.", "The remaining notes are on the crystal's structure and ground state.", "The gap in r²SCAN is typically 20 to 30% too narrow, by our tests."], "values": {"r²SCAN_gap_without_the_coupling_eV": 4.18, "r²SCAN_gap_with_the_coupling_eV": 4.16, "valence_top_at": "zone-boundary point k = (0.5, 0.5, 0)", "conduction_bottom_at": "Γ", "valence_spin_splitting_meV": 0, "valence_spin_splitting_coefficient_α_eV_Å": 0, "conduction_spin_splitting_meV": 0, "conduction_spin_splitting_coefficient_α_eV_Å": 0}, "structure": {"cell": {"a": 4.137, "c": 21.031}, "sites": [["Ba", "2a", 0, 0, 0], ["Sr", "4e", 0, 0, 0.1869], ["Hf", "4e", 0, 0, 0.3986], ["O", "2b", 0, 0, 0.5], ["O", "4e", 0, 0, 0.301], ["O", "8g", 0, 0.5, 0.1008]], "relaxed_in": "r²SCAN", "starting_structure": "a calculated one, made by putting other elements into a structure from the Materials Project or the Crystallography Open Database and relaxing it with the learned potential PET-OMat"}, "ground_state": {"method": "r²SCAN", "program": "dft", "energy_above_hull_meV_per_atom": 12, "magnetic_order": "none"}, "notes_on_the_results": {"notes": ["Without the coupling, neither edge is a threefold level that lies clear of the other bands, so no split-off energy is given."]}, "run_times": {"this_property": ["r²SCAN+SOC single point with band energies (12 atoms, 64 k-points, with a search for the band edges over many further k-points): 17 s on 16 vCPUs (AMD EPYC)."]}}